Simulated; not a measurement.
{"formula": "Ca2MoN3", "space_group": "P-1", "property": "band gap under pressure", "method": {"name": "r²SCAN, from cells of slightly less and more volume with the shape and atoms relaxed, at 0 K", "program": "dft", "known_error": "In our tests of r²SCAN on nine mostly stiff crystals without moments, the gap's dE/d ln V was on average 1.0 eV from the measured one and its dE/dP 7 meV per GPa, though a soft crystal's error per GPa can be many times that."}, "notes": ["The remaining notes are on the crystal's structure and ground state.", "The gap in r²SCAN is typically 20 to 30% too narrow, by our tests."], "caution": "The crystal's structure or ground state is in some doubt; see the notes after the results.", "values": {"gap_slope_with_pressure_meV_per_GPa": -11.6, "gap_slope_with_log_volume_eV": 1.12, "least_direct_gap_slope_with_log_volume_eV": 1.46, "hydrostatic_bulk_modulus_GPa": 96.0}, "structure": {"cell": {"a": 5.768, "b": 5.921, "c": 6.493, "alpha": 72.14, "beta": 67.89, "gamma": 63.08}, "sites": [["Ca", "2i", 0.0857, 0.1948, 0.1894], ["Ca", "2i", 0.3467, 0.5578, 0.2895], ["Mo", "2i", 0.3452, 0.0625, 0.6983], ["N", "2i", 0.0759, 0.3751, 0.7604], ["N", "2i", 0.3121, 0.8823, 0.4941], ["N", "2i", 0.4267, 0.8179, 0.9359]], "relaxed_in": "r²SCAN", "starting_structure": "a guess, made by putting other elements into another crystal's structure, and relaxing or resizing it with learned potentials"}, "ground_state": {"method": "r²SCAN", "program": "dft", "energy_above_hull_meV_per_atom": 68, "band_gap_eV": 1.17, "magnetic_order": "none"}, "notes_on_the_results": {"notes": ["With 2% less and more volume (steps of 0.02 in ln V), and the shape and atoms relaxed, the pressure changes by +2.00 and −1.84 GPa, which is a bulk modulus of 96.0 GPa. Each 1% of volume changes a by 0.49%, b by 0.27% and c by 0.34%, and the angles too.", "The r²SCAN gap changes by −24 meV when squeezed and by +20 meV when stretched, so dE/d ln V is 1.12 eV and dE/dP is −11.6 meV per GPa.", "The least direct gap changes by −31 meV when squeezed and by +28 meV when stretched, so its dE/d ln V is 1.46 eV and its dE/dP is −15.2 meV per GPa.", "The remaining notes are on the crystal's structure and ground state.", "Learned potentials relaxed some other structures of this formula and put them higher, and DFT didn't calculate them, so one may still be lower."]}, "run_times": {"this_property": ["r²SCAN relaxation in a fixed cell, 11 runs (12 atoms, 210 k-points): from 19 s (4 steps) to 54 s (6 steps) on 16 vCPUs (Intel Xeon), summing to 6.1 min.", "r²SCAN single point with band energies, 3 runs (12 atoms, bands at 99 k-points): from 13 s (60 k-points) to 13 s (48 k-points) on 16 vCPUs (Intel Xeon), summing to 39 s.", "Together these used 1.8 vCPU-hours."]}}